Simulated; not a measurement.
{"material": "amorphous SiO₂/largely crystalline HfO₂ with an oxide layer of 50% Ba and 50% Sc", "family": "dipole layers between amorphous silica and largely crystalline hafnia", "design": {"dopant": "Sc", "codopant": "Ba", "share": 50}, "added_cations_1e14_per_cm2": {"Ba": 3.63, "Sc": 3.63}, "method": "Learned potentials made this structure. NEP89 quenched the two films, and PET-MAD relaxed them, and then, with every mass set to 25 u, melted the middle of the stack at 5000 K, held it at 3200 K for 4.5 ps, cooled it to 1400 K in 9 ps and then to 100 K, and relaxed it. r²SCAN at 500 eV (PAW, Γ point, dipole correction) then relaxed it for up to 12 steps, towards 0.12 eV/Å. Atoms tagged 0 stayed where the potentials put them, and those tagged 2 moved as one body. The undoped stacks' and crystalline oxides' values were calculated beforehand in the DFT code, with the same PAW files. A threshold shift is the vacuum step of a blank, which is the same stack with a layer of HfO₂, less this stack's.", "check_against_measurements": "This method missed its check: for six elements, differences between mean shifts were 0.32 V off, where 0.25 was allowed and predicting no change gives 0.44. That supports a large change's direction, and not its size. The other quantities are unchecked. No measured shift was compared for Ba. Measured with Sc alone, in other stacks: −0.05 V for a whole film of its oxide, with fixed charge taken out (Adachi et al., ECS Transactions 11(4), 157, 2007).", "limits": "There is no silicon channel, gate metal or fixed charge, and the layer was put at the interface by hand. The potentials have no explicit long-range electrostatics. PET-MAD's energies favour large dipoles more than r²SCAN's do, so it probably exaggerates differences between layers. The slab's free faces can set its gap. The melt's height is fixed by an assumed volume for each oxide, which the added thickness mostly repeats.", "note": "This is one small glass. Its step scatters from glass to glass by 0.6 to 1.2 V, depending on the layer, so only the mean of many is a prediction. A state's shares are as the DFT code divides it among the atoms, and another division would give other shares.", "zero_of_the_shifts": "The blank only adds HfO₂ to HfO₂, which should shift nothing, yet its vacuum step lies 0.26 ± 0.05 V from that of the stack with no layer, for an unknown cause. So the zero of these shifts is unsure by about that much, and those from the blank were mostly more negative than the measured ones.", "threshold_shift_of_all_cells_V": {"mean": -0.88, "standard_error": 0.081, "cells": 128, "mean_from_the_stack_with_no_layer": -0.615}, "r2SCAN": {"vacuum_step_hafnia_less_silica_eV": -0.284, "slab_gap_eV": 3.875, "highest_filled_state_shares": {"O": 0.94, "Si": 0.03, "Hf": 0.0, "Sc": 0.0, "Ba": 0.02}, "lowest_empty_state_shares": {"O": 0.48, "Si": 0.02, "Hf": 0.48, "Sc": 0.02, "Ba": 0.0}, "threshold_shift_V": -0.666, "largest_force_left_eV_per_angstrom": 0.229, "dopants": {"Ba": {"effective_coordination_number": 6.2, "oxygen_bond_angstrom": 2.714, "share_of_its_oxygens_on_Si": 0.55, "share_of_its_oxygens_on_Hf": 0.55}, "Sc": {"effective_coordination_number": 4.97, "oxygen_bond_angstrom": 2.092, "share_of_its_oxygens_on_Si": 0.29, "share_of_its_oxygens_on_Hf": 0.65}}, "Si_O_Si_bridges": 43, "oxygens_on_one_Si": 10, "O_O_bonds": 0}, "structure_from_the_learned_potentials": {"cell_angstrom": [10.5, 10.5, 29.0], "elements": "O O O O Si O O Si O O O Si O O Si O O Si O O O O O O O O O O Si O Si O Si O O Si O Si O O O O Si O Si O O Si O O Si Si Si O O Si O O O O O Si Si O Si Si O Si Si Si O O O O O O O O O O Hf Hf Hf Hf Hf O Hf O O Hf Hf O O O O O O O O Hf O O O Hf Hf O Hf O O Hf Hf O Hf O O Hf O O O O O O Hf O O Hf Hf Hf O O Hf Hf Hf O Hf O O O O O O O O O Sc Ba Ba O Sc O O O Sc O Ba O O O Sc O O Ba", "tags": "010000101011000010001100101101100111011101101010101010001111111000110110212121212221211122121222221122121221111222212111122112112111222211111221111111111111111111", "positions_angstrom": [[1.927, 1.31, 7.607], [9.118, 9.886, 12.601], [3.949, 4.829, 5.836], [0.362, 1.265, 5.486], [1.901, 1.433, 5.974], [4.692, 8.739, 5.351], [7.095, 5.263, 12.758], [2.369, 4.428, 5.965], [0.975, 1.557, 13.133], [0.579, 6.617, 7.409], [0.806, 8.326, 12.786], [5.862, 5.348, 11.705], [9.398, 4.539, 7.186], [5.057, 4.369, 8.036], [8.849, 8.543, 6.031], [2.846, 0.21, 5.459], [3.112, 9.729, 13.719], [0.757, 1.27, 8.723], [10.086, 7.746, 5.31], [2.122, 8.178, 5.83], [8.805, 1.965, 13.073], [8.893, 7.273, 12.869], [7.41, 8.107, 5.398], [7.438, 3.297, 8.412], [5.873, 2.092, 9.678], [5.612, 6.641, 6.645], [4.411, 8.158, 9.634], [3.197, 7.717, 11.959], [5.364, 5.053, 6.605], [2.315, 4.128, 11.088], [3.131, 3.929, 12.531], [6.166, 9.104, 7.47], [8.04, 3.655, 6.935], [3.7, 2.457, 12.708], [0.198, 4.835, 9.534], [9.36, 9.317, 9.131], [9.86, 1.13, 7.918], [10.293, 2.598, 13.247], [2.326, 4.503, 13.789], [0.897, 2.299, 9.925], [2.357, 2.89, 5.412], [8.046, 10.344, 9.295], [7.571, 6.575, 13.615], [6.804, 4.389, 6.124], [0.797, 3.808, 10.664], [1.598, 4.3, 7.421], [6.247, 7.477, 13.861], [5.981, 8.136, 6.162], [7.04, 0.266, 14.046], [1.528, 5.65, 5.211], [8.037, 0.595, 12.812], [9.491, 1.085, 6.331], [6.044, 3.596, 9.123], [8.904, 10.156, 5.88], [3.611, 9.394, 7.657], [0.962, 7.053, 5.892], [4.486, 4.903, 12.399], [0.388, 10.157, 9.306], [9.536, 8.374, 10.491], [10.18, 3.323, 14.75], [6.218, 4.521, 10.396], [6.746, 0.692, 9.952], [4.652, 8.049, 11.253], [8.875, 8.168, 7.605], [4.966, 9.235, 8.548], [0.256, 5.11, 7.924], [5.747, 6.878, 11.275], [9.755, 8.477, 12.147], [3.306, 9.262, 6.058], [2.448, 8.308, 13.306], [5.42, 10.368, 9.553], [8.444, 2.309, 6.111], [2.547, 6.689, 23.727], [6.542, 9.073, 15.878], [2.543, 1.44, 23.73], [3.257, 7.843, 18.905], [6.045, 9.129, 23.786], [6.408, 2.647, 19.474], [4.292, 1.479, 21.776], [5.088, 6.881, 17.107], [9.545, 5.318, 22.256], [4.295, 2.732, 23.36], [0.796, 7.981, 23.358], [0.444, 1.722, 19.463], [7.794, 7.982, 23.357], [1.102, 8.397, 16.656], [9.586, 6.493, 18.454], [9.623, 0.816, 16.196], [7.794, 1.482, 21.775], [0.795, 2.731, 23.358], [10.144, 9.579, 17.463], [2.546, 9.129, 23.789], [2.599, 5.708, 16.942], [0.796, 4.203, 21.97], [0.791, 1.48, 21.774], [2.545, 3.88, 23.787], [9.544, 6.686, 23.728], [7.792, 6.731, 21.773], [3.719, 9.664, 17.003], [2.984, 7.826, 16.743], [6.043, 6.688, 23.728], [9.545, 3.877, 23.781], [9.35, 5.253, 20.144], [2.547, 0.068, 22.261], [1.689, 4.621, 18.293], [6.045, 1.439, 23.73], [6.045, 5.318, 22.257], [3.052, 5.134, 19.996], [8.282, 10.206, 18.044], [9.522, 2.817, 16.621], [4.034, 3.21, 19.996], [7.794, 9.454, 21.97], [6.045, 0.068, 22.26], [9.546, 9.126, 23.781], [6.046, 3.88, 23.784], [7.683, 4.296, 19.57], [4.293, 6.729, 21.771], [8.949, 7.816, 17.064], [7.463, 2.549, 16.608], [4.49, 2.539, 15.78], [2.051, 2.95, 19.812], [4.295, 4.202, 21.97], [4.294, 7.98, 23.358], [5.946, 5.184, 20.18], [6.0, 0.561, 17.674], [7.795, 2.732, 23.358], [4.241, 10.173, 18.871], [7.599, 0.879, 19.492], [4.295, 9.452, 21.971], [9.494, 0.443, 20.229], [5.508, 2.458, 17.374], [1.519, 8.106, 20.059], [9.546, 0.067, 22.258], [0.799, 9.454, 21.971], [2.545, 5.317, 22.257], [7.794, 4.204, 21.969], [5.957, 10.356, 20.129], [4.48, 4.106, 18.211], [0.956, 0.293, 18.274], [3.96, 1.608, 18.712], [2.582, 9.976, 20.176], [9.545, 1.435, 23.73], [0.794, 6.728, 21.773], [10.283, 8.44, 19.25], [5.564, 9.326, 14.038], [2.319, 1.289, 15.377], [2.953, 0.628, 11.465], [0.854, 2.794, 17.584], [7.449, 0.302, 16.248], [10.375, 3.723, 11.992], [7.678, 5.631, 18.117], [7.14, 0.805, 11.486], [4.564, 6.103, 18.947], [2.73, 7.385, 14.631], [4.513, 5.018, 15.122], [9.041, 2.634, 18.897], [5.203, 9.341, 12.028], [8.006, 6.099, 15.086], [7.067, 7.265, 16.496], [10.276, 5.006, 17.271], [1.031, 6.327, 19.109], [0.372, 5.941, 14.81]]}, "structure_after_r2SCAN": {"cell_angstrom": [10.5, 10.5, 29.0], "elements": "O O O O Si O O Si O O O Si O O Si O O Si O O O O O O O O O O Si O Si O Si O O Si O Si O O O O Si O Si O O Si O O Si Si Si O O Si O O O O O Si Si O Si Si O Si Si Si O O O O O O O O O O Hf Hf Hf Hf Hf O Hf O O Hf Hf O O O O O O O O Hf O O O Hf Hf O Hf O O Hf Hf O Hf O O Hf O O O O O O Hf O O Hf Hf Hf O O Hf Hf Hf O Hf O O O O O O O O O Sc Ba Ba O Sc O O O Sc O Ba O O O Sc O O Ba", "tags": "010000101011000010001100101101100111011101101010101010001111111000110110212121212221211122121222221122121221111222212111122112112111222211111221111111111111111111", "positions_angstrom": [[1.927, 1.31, 7.607], [8.948, 9.755, 12.341], [3.949, 4.829, 5.836], [0.362, 1.265, 5.486], [1.901, 1.433, 5.974], [4.692, 8.739, 5.351], [7.1, 5.022, 12.453], [2.369, 4.428, 5.965], [0.824, 1.333, 12.903], [0.579, 6.617, 7.409], [0.711, 8.207, 12.579], [5.737, 4.908, 11.6], [9.398, 4.539, 7.186], [5.057, 4.369, 8.036], [8.849, 8.543, 6.031], [2.846, 0.21, 5.459], [3.096, 9.449, 13.483], [0.757, 1.27, 8.723], [10.086, 7.746, 5.31], [2.122, 8.178, 5.83], [8.692, 1.817, 12.948], [8.782, 7.124, 12.654], [7.41, 8.107, 5.398], [7.438, 3.297, 8.412], [5.828, 1.726, 8.935], [5.612, 6.641, 6.645], [4.438, 7.969, 9.424], [3.066, 7.498, 11.669], [5.364, 5.053, 6.605], [2.228, 4.228, 11.086], [3.067, 3.623, 12.402], [6.166, 9.104, 7.47], [8.04, 3.655, 6.935], [3.558, 2.148, 12.126], [0.158, 4.832, 9.517], [9.351, 9.232, 9.027], [9.86, 1.13, 7.918], [10.189, 2.42, 13.082], [2.281, 3.972, 13.749], [0.908, 2.302, 9.901], [2.357, 2.89, 5.412], [8.036, 10.234, 9.153], [7.538, 6.276, 13.398], [6.804, 4.389, 6.124], [0.757, 3.8, 10.635], [1.598, 4.3, 7.421], [6.198, 7.1, 13.838], [5.981, 8.136, 6.162], [6.835, 0.113, 13.72], [1.528, 5.65, 5.211], [7.893, 0.498, 12.568], [9.491, 1.085, 6.331], [5.948, 3.341, 8.968], [8.904, 10.156, 5.88], [3.611, 9.394, 7.657], [0.962, 7.053, 5.892], [4.444, 4.573, 12.488], [0.377, 10.127, 9.27], [9.52, 8.234, 10.32], [10.116, 3.154, 14.554], [5.882, 3.775, 10.486], [6.723, 0.575, 9.726], [4.587, 7.653, 11.016], [8.875, 8.168, 7.605], [4.966, 9.235, 8.548], [0.256, 5.11, 7.924], [5.473, 6.319, 10.916], [9.641, 8.342, 11.972], [3.306, 9.262, 6.058], [2.367, 8.063, 13.053], [5.405, 10.152, 9.742], [8.444, 2.309, 6.111], [2.352, 6.602, 23.363], [6.421, 8.929, 15.589], [2.348, 1.353, 23.366], [3.051, 7.771, 18.576], [5.85, 9.042, 23.421], [6.212, 2.524, 19.155], [4.097, 1.392, 21.411], [4.914, 6.807, 16.809], [9.35, 5.231, 21.891], [4.1, 2.645, 22.996], [0.601, 7.894, 22.993], [0.319, 1.559, 19.114], [7.599, 7.895, 22.993], [0.939, 8.297, 16.235], [9.382, 6.384, 18.099], [9.42, 0.696, 15.866], [7.599, 1.395, 21.411], [0.6, 2.644, 22.994], [9.95, 9.458, 17.059], [2.35, 9.042, 23.425], [2.414, 5.606, 16.693], [0.602, 4.116, 21.605], [0.596, 1.393, 21.409], [2.35, 3.794, 23.423], [9.349, 6.599, 23.363], [7.597, 6.644, 21.408], [3.546, 9.553, 16.662], [2.812, 7.724, 16.435], [5.848, 6.601, 23.363], [9.35, 3.79, 23.416], [9.15, 5.151, 19.786], [2.352, -0.019, 21.896], [1.482, 4.514, 18.029], [5.85, 1.352, 23.366], [5.85, 5.231, 21.892], [2.858, 5.032, 19.648], [8.108, 10.08, 17.706], [9.33, 2.705, 16.368], [3.884, 3.1, 19.653], [7.6, 9.368, 21.605], [5.85, -0.019, 21.896], [9.35, 9.039, 23.417], [5.85, 3.793, 23.42], [7.49, 4.18, 19.219], [4.098, 6.642, 21.406], [8.773, 7.687, 16.68], [7.281, 2.421, 16.329], [4.354, 2.296, 15.442], [1.896, 2.825, 19.5], [4.1, 4.115, 21.606], [4.1, 7.893, 22.993], [5.742, 5.064, 19.817], [5.82, 0.403, 17.352], [7.6, 2.645, 22.994], [4.066, 10.041, 18.546], [7.432, 0.755, 19.15], [4.1, 9.366, 21.607], [9.332, 0.32, 19.871], [5.325, 2.292, 17.058], [1.283, 8.032, 19.713], [9.352, -0.02, 21.894], [0.604, 9.367, 21.607], [2.35, 5.23, 21.893], [7.599, 4.117, 21.604], [5.78, 10.231, 19.781], [4.302, 3.982, 17.847], [0.788, 0.138, 17.881], [3.79, 1.478, 18.39], [2.36, 9.918, 19.82], [9.35, 1.348, 23.366], [0.599, 6.642, 21.409], [10.074, 8.344, 18.865], [5.452, 9.063, 13.812], [2.136, 1.126, 15.203], [2.633, 0.218, 11.258], [0.678, 2.656, 17.302], [7.27, 0.189, 15.923], [10.285, 3.629, 11.912], [7.478, 5.518, 17.757], [7.109, 0.933, 11.215], [4.363, 6.008, 18.612], [2.628, 7.1, 14.332], [4.348, 4.846, 15.042], [8.866, 2.514, 18.579], [5.308, 8.787, 11.873], [8.07, 5.763, 14.818], [6.919, 7.07, 16.078], [10.096, 4.868, 16.971], [0.824, 6.245, 18.784], [0.299, 5.699, 14.534]]}, "run_times": ["melt and quench of 2 cells with the learned potential PET-MAD, 64 runs (162 atoms): 1,989 to 7,762 s each on 4 vCPUs (AMD EPYC, Intel Xeon).", "r²SCAN relaxation, 128 runs (162 atoms): 109 to 644 s each on 16 vCPUs (AMD EPYC, Intel Xeon).", "HSE06 single point, 4 runs (162 atoms): 524 to 730 s each on 16 vCPUs (AMD EPYC)."]}